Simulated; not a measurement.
{"formula": "Sb2Te3", "space_group": "R-3m", "property": "relaxed structure and ground state", "method": {"name": "revPBE", "program": "dft", "in_general": "The crystal is relaxed with density functional theory in a plane-wave PAW code, using revPBE, a GGA functional, with spin. DFT starts from a learned potential's guess (PET-MAD or PET-OMat) where that lies near the starting structure, and from the starting structure too where the guess goes far. A few collinear magnetic orders are tried wherever a moment survives, and the relaxation keeps the starting symmetry unless such an order lowers it. All this is at 0 K, for perfectly ordered crystals, without zero-point energy, spin–orbit coupling, a Hubbard U or long-range dispersion forces.", "caveats": ["Spin–orbit coupling, which is left out, may narrow this gap. In our tests on 257 tellurides, pooled over methods from PBE and r²SCAN to hybrids and G₀W₀, it took 0.2 eV off the gap in the median, and up to 0.6."]}, "caution": "Some of these results are doubtful; see the notes after them.", "values": {"volume_Å3_per_atom": 46.02, "density_g_per_cm3": 4.52, "formation_energy_eV_per_atom": -0.145, "band_gap_eV": 0.64, "least_direct_gap_eV": 0.89, "magnetic_order": "none"}, "structure": {"cell": {"a": 4.355, "c": 42.019}, "sites": [["Sb", "6c", 0, 0, 0.3812], ["Te", "3a", 0, 0, 0], ["Te", "6c", 0, 0, 0.245]], "relaxed_in": "revPBE", "starting_structure": "a measured one from the Crystallography Open Database", "before_relaxation": {"space_group": "R-3m", "cell": {"a": 4.264, "c": 30.458}, "sites": [["Sb", "6c", 0, 0, 0.3988], ["Te", "3a", 0, 0, 0], ["Te", "6c", 0, 0, 0.2128]]}}, "measured": ["The calculation began from the structure of COD 9007590 (Anderson and Krause, Acta Crystallographica B, 1974, doi:10.1107/S0567740874004729)."], "notes_on_the_results": {"notes": ["Relaxed Sb₂Te₃: space group R-3m, 5 atoms in the primitive cell, 46.02 Å³ per atom, 4.52 g/cm³", "Neighbours: Sb has 6 Te (3 at 3.03 and 3 at 3.22 Å) [SbTe₆ octahedron, angles 85 to 92°]. Te1 has 6 Sb at 3.22 Å. Te2 has 3 Sb at 3.03 Å.", "The strongest bonds, judged by their lengths, form layers, and the shortest contact between those is Te–Te at 7.05 Å.", "DFT ends in this structure both from the starting structure and from a learned potential's guess.", "Formation energy: −0.145 eV per atom, from rhombohedral Sb (space group R-3m) and trigonal Te (space group P3_121).", "Magnetism: no moments survive from a start with parallel spins.", "Band gap (revPBE): 0.64 eV, indirect, from a point near k = (0.06, 0.17, 1.25) to Γ. The least direct gap is 0.89 eV, at a point near k = (0, 0.09, 0.87). Spin–orbit coupling, which is left out, may narrow this gap. In our tests on 257 tellurides, pooled over methods from PBE and r²SCAN to hybrids and G₀W₀, it took 0.2 eV off the gap in the median, and up to 0.6. Here k is in the reciprocal axes of the conventional cell."], "on_the_method": {"caveats": ["Its layers, chains or molecules are all but unbound in this functional, so its volume probably depends on where the relaxation stopped."]}}, "run_times": {"this_calculation": ["revPBE single point, 2 runs (5 atoms, 64 k-points, spin-polarised): 9 to 10 s each on 4 vCPUs (Intel Xeon).", "revPBE relaxation, 7 runs (5 atoms): from 9 s (49 k-points, 2 steps) to 2.4 min (121 k-points, 24 steps) on 4 vCPUs (Intel Xeon), summing to 6.4 min.", "revPBE single point with band energies, 4 runs (5 atoms, 98 k-points): from 9 s (bands at 15 k-points) to 47 s (bands at 89 k-points) on 4 vCPUs (Intel Xeon), summing to 78 s.", "Together these used 32 vCPU-minutes."]}}